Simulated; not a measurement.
{"formula": "CuV2(PO4)3", "space_group": "C2", "property": "orbital make-up of the electronic states", "method": {"name": "r²SCAN+U (U = 1 eV on V), with Löwdin's projections of the states", "program": "our DFT code", "known_error": "In our tests on eleven compounds of Cr to Ni, VASP's U, which acts on other orbitals than our DFT code's, gave the d states 1 to 9 points more of the valence edge, in one made the lowest empty state another band's, and moved the d states' centre up by up to 0.4 eV and the anion's p down by up to 0.6 in the five where those were compared, while another choice of orbitals often changes a share by 10 to 60% of itself."}, "notes": ["Our DFT code projects the states on free atoms' orbitals, made orthogonal by Löwdin's method, and our own script averages over energy, so counts and shares are approximate.", "A shell's centre is the mean energy of the middle 80% of its filled states, over all its element's atoms, and its marks are the means around their 10% and 90% points. Its count includes its share of the bonds, so a formally empty shell has one too.", "What a shell has below the lowest energy that is counted, as in the 2s bands of N, O and F, is left out, so its count can be short.", "Energies are from the Fermi level, and states are counted down to −12 eV. A shell may have gaps between its marks, so its centre is a mean and needn't be a level. Weight in a distant band can pull a mark far out, and the centre too.", "The U lowers the filled states of the shell that it acts on and raises the empty ones, so these figures depend on its size.", "Densities of states are of both spins, and are converged to about 5%, except beside narrow peaks and in dips. Those at the Fermi level are averaged over about 0.1 eV, so beside a steep edge they take in its tail.", "The rest of the states lies in shells that aren't named, such as most elements' outer s, or in no orbital, as between the atoms. Most metals' empty p shells aren't projected on, so their neighbours' counts and shares take in part of that weight.", "The remaining notes are on the crystal's structure and ground state.", "r²SCAN binds monovalent Cu in oxides too weakly against divalent Cu and the metal, by about 0.1 eV for each Cu atom in our test against measurement. So it makes Cu₂O unstable against CuO and Cu, though the real one is stable.", "r²SCAN+U can choose the wrong magnetic order, or give one to a crystal that really has none.", "With a U, an order of the d orbitals can distort a crystal far more than it really does."], "caution": "The crystal's structure or ground state is in some doubt; see the notes after the results.", "structure": {"cell": {"a": 14.668, "b": 8.534, "c": 8.323, "beta": 124.48}, "sites": [["Cu", "4c", 0.2491, 0, 0.2491], ["V", "4c", 0.1077, 0.4919, 0.3264], ["V", "4c", 0.1077, 0.9896, 0.824], ["P", "2a", 0, 0.2001, 0], ["P", "2b", 0, 0.2812, 0.5], ["P", "4c", 0.1445, 0.6334, 0.993], ["P", "4c", 0.1453, 0.8499, 0.4947], ["O", "4c", 0.0337, 0.898, 0.3142], ["O", "4c", 0.0351, 0.5817, 0.8111], ["O", "4c", 0.06, 0.1813, 0.6844], ["O", "4c", 0.0636, 0.2969, 0.1842], ["O", "4c", 0.0873, 0.0897, 0.0097], ["O", "4c", 0.0897, 0.3874, 0.5155], ["O", "4c", 0.1566, 0.5861, 0.18], ["O", "4c", 0.1571, 0.9037, 0.6815], ["O", "4c", 0.1583, 0.8127, 0.002], ["O", "4c", 0.16, 0.6719, 0.5126], ["O", "4c", 0.2343, 0.9261, 0.4759], ["O", "4c", 0.2364, 0.5593, 0.9787]], "relaxed_in": "r²SCAN+U (U = 1 eV on V)", "starting_structure": "a calculated one from the Materials Project"}, "values": {"filled_shells": {"Cu 3d": {"electrons_per_atom": 9.5, "centre_eV": -1.68, "lower_mark_eV": -3.7, "upper_mark_eV": -0.7}, "V 3d": {"electrons_per_atom": 2.9, "centre_eV": -4.03, "lower_mark_eV": -8.4, "upper_mark_eV": -0.5}, "P 3p": {"electrons_per_atom": 1.0, "centre_eV": -7.09, "lower_mark_eV": -8.3, "upper_mark_eV": -4.1}, "O 2p": {"electrons_per_atom": 5.0, "centre_eV": -4.89, "lower_mark_eV": -8.5, "upper_mark_eV": -2.4}}, "states_at_the_fermi_level_per_eV_per_atom": 0.23, "mean_states_per_eV_per_atom_in_ranges_from_the_fermi_level": {"−1.5 to 0 eV": 0.24, "−0.3 to 0 eV": 0.18, "0 to 0.3 eV": 0.21, "0 to 1.5 eV": 0.19}, "shares_at_the_fermi_level_percent": {"Cu 3d": 46, "V 3d": 32, "O 2p": 17, "P 3p": 1, "the rest": 4}, "states_at_the_fermi_level_per_eV_per_atom_of_its_element": {"Cu 3d": 1.9, "V 3d": 0.66, "P 3p": 0.015, "O 2p": 0.058}}, "ground_state": {"method": "r²SCAN+U", "program": "our DFT code", "energy_above_hull_meV_per_atom": 24, "magnetic_order": "ferrimagnetic"}, "notes_on_the_results": {"notes": ["Within 1.5 eV of the Fermi level the density of states, per eV and atom and averaged over about 0.1 eV, is highest (0.56) at the lower end of that range. Within 1.5 eV of the Fermi level it is lowest (0.034) at +0.75 eV.", "The remaining notes are on the crystal's structure and ground state.", "The crystal's relaxation began in space group R-3c with 36 atoms in the primitive cell, and didn't keep that symmetry.", "The electrons with a U may settle in several states, and this is the lowest that a search found in this cell.", "The crystal comes out as a metal with its U, which suits insulators: a U favours moments, and an order of charges or orbitals that would open a gap can be missed."]}, "run_times": {"this_property": ["Our DFT code, r²SCAN+U single point with density of states (36 atoms, 5×5×5 k-mesh, 10×10×10 k-mesh for the density of states, spin-polarised): 12 min on 16 vCPUs (AMD EPYC)."]}}